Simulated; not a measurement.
{"series": "On ScF₃(100) at its fivefold site, TiCl₄ hands one Cl after another to one Sc atom", "what_changes": "the number that the atom has already", "about": "These values are gathered from the members' own records, and the series may have further members that aren't given here. A pair of members is compared in the methods that have both. The methods disagree on it if two put it in opposite orders, each by more than any stated margin, and it's otherwise too close to tell if one is within that margin. Signs are counted likewise. A percentage is null where the mean size is within the margin. Agreement between methods doesn't show that they're right.", "quantities": [{"quantity": "the reaction energy, in eV", "methods_and_checks": ["A model of a step in thermal atomic layer etching. Materials and reagents are varied systematically, so this pair needn't be a known or workable etch. A star marks what is bound to the surface. Each gas is the one written molecule, though some would condense or form dimers, as those of Al and Ga do strongly. Plane-wave PAW DFT on slabs in the DFT code, with no zero-point terms. A learned potential proposed the structures, r²SCAN+rVV10 converged them, and any other method is a single point on those. This sort missed our check against the temperatures at which chlorosilanes begin to exchange Cl for F on fluoride powders, which tests only an order. Over 14 cases, the path's highest point over the free reagent in r²SCAN+rVV10 put 16 of 22 like pairs (73%) in the measured order, where the mark was 75% and chance gives 50%. No other reagent or sort of surface was tested. Si(CH₃)₄, which doesn't react, lay above SiCl₄ on 5 of the 5 fluorides that have both values, where the mark was 5 of 6. No single step's measured barrier was found. RPBE has no dispersion term, so can put a state that dispersion binds, as it does a large adsorbed molecule, far too high. The methods' agreement is therefore also counted without it. A search with twice the effort and another seed led DFT to a highest saddle or a product over 0.1 eV lower in 8 of 28 repeated cases (by up to 1.19 eV), and to another sort of outcome in 3. On bare oxides alone, it found a lower one in 4 of 7. "], "members": [{"member": "0", "note": "F* + TiCl₄ → Cl* + TiFCl₃.", "r²SCAN+rVV10": -0.17, "HSE06-D3(BJ)": -0.1, "rev-vdW-DF2": -0.07, "RPBE": 0.08, "ωB97M-V": -0.25}, {"member": "1", "note": "F* + TiCl₄ → Cl* + TiFCl₃. The surface after is in the lowest form that was found with the ligand on that atom, and not the path's own. Its own record lists a doubt.", "r²SCAN+rVV10": -0.15, "rev-vdW-DF2": 0.02, "RPBE": 0.37, "HSE06-D3(BJ)": -0.05, "ωB97M-V": -0.18}, {"member": "2", "note": "F* + TiCl₄ → Cl* + TiFCl₃. The forms with several ligands are from one search alone. Its starting surface may be metastable. Other bonds changed too, so its value isn't this step's."}], "agreement": {"margin": 0.03, "all methods but RPBE": {"on_each_member's_sign": {"agree": 1, "disagree": 0, "too_close_to_tell": 1}, "on_each_pair's_order": {"agree": 0, "disagree": 0, "too_close_to_tell": 1}}, "all methods": {"on_each_member's_sign": {"agree": 0, "disagree": 2}, "on_each_pair's_order": {"agree": 0, "disagree": 0, "too_close_to_tell": 1}}, "HSE06-D3(BJ) against r²SCAN+rVV10": {"on_each_member's_sign": {"agree": 2, "disagree": 0}, "on_each_pair's_order": {"agree": 0, "disagree": 0, "too_close_to_tell": 1}, "mean_difference": 0.085, "mean_absolute_difference_as_percent_of_the_mean_size": 53.1, "mean_absolute_difference_in_changes_between_members_as_percent_of_their_mean_size": null}, "rev-vdW-DF2 against r²SCAN+rVV10": {"on_each_member's_sign": {"agree": 1, "disagree": 0, "too_close_to_tell": 1}, "on_each_pair's_order": {"agree": 0, "disagree": 0, "too_close_to_tell": 1}, "mean_difference": 0.135, "mean_absolute_difference_as_percent_of_the_mean_size": 84.4, "mean_absolute_difference_in_changes_between_members_as_percent_of_their_mean_size": null}, "ωB97M-V against r²SCAN+rVV10": {"on_each_member's_sign": {"agree": 2, "disagree": 0}, "on_each_pair's_order": {"agree": 0, "disagree": 0, "too_close_to_tell": 1}, "mean_difference": -0.055, "mean_absolute_difference_as_percent_of_the_mean_size": 34.4, "mean_absolute_difference_in_changes_between_members_as_percent_of_their_mean_size": null}, "RPBE against r²SCAN+rVV10": {"on_each_member's_sign": {"agree": 0, "disagree": 2}, "on_each_pair's_order": {"agree": 0, "disagree": 0, "too_close_to_tell": 1}, "mean_difference": 0.385, "mean_absolute_difference_as_percent_of_the_mean_size": 240.6, "mean_absolute_difference_in_changes_between_members_as_percent_of_their_mean_size": null}}}]}